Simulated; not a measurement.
{"formula": "BeAl2SiN4", "space_group": "I-42m", "property": "point defect", "of": {"defect": "Al vacancy"}, "method": {"name": "r²SCAN supercell at one k-point, searched from several starting structures in PBEsol, corrected for its size, and set against HSE06's band edges", "program": "VASP 6.6.1, with our DFT code for the band edges and the permittivity, and pydefect 0.10.1 for the correction", "known_error": "This sort of defect wasn't checked systematically, but donors' levels deeper than 0.1 eV were 0.4 eV from measured ones on average, and anion vacancies' 0.6 eV, and localised holes were up to 0.8 eV too deep; formation energies were 0.5 eV off for Schottky and Frenkel pairs, nearly all in halides, and a like calculation of neutral oxygen vacancies was 0.8 eV off."}, "notes": ["Charges from +3 to −3 were calculated, in a supercell of 96 atoms whose images lie 9.9 Å apart. There, at one mean-value k-point, away from Γ, VASP relaxed 33 defect structures with PBEsol, and then, with r²SCAN, the best at each charge that the defect held. A relaxation stops, often at its first step in the second functional, once it is predicted to gain under 4 meV more in the first or 8 meV in the second, and that gain is counted. One that runs out of steps may have up to 50 meV left. The size correction (after Kumagai and Oba) uses a static permittivity of 8.1 to 8.8 by axis.", "Aligned by the mean electrostatic potential, HSE06's valence-band top lies 0.69 eV below r²SCAN's, and its conduction-band bottom 0.03 eV below r²SCAN's, whose gap is 4.03 eV with the supercell's settings. Unless it is said below, a deep level stays put while those edges move, so its depth changes by that edge's shift.", "At a charge of −1 or above, the vacancy's holes can bond the anions around it in many ways. So further starting structures brought those anions together, or moved one towards the empty site. The most promising new structures, if any, were also relaxed in r²SCAN, and count where it finds them clearly lower. A still lower one isn't ruled out.", "The remaining notes are on the crystal's structure and ground state.", "The gap in r²SCAN is typically 20 to 30% too narrow, by our tests."], "caution": "Some of these results are doubtful; see the notes after them.", "values": {"host_band_gap_eV": 4.69, "stable_charges": null, "transition_levels": [{"charges": "-1/-2", "above_valence_band_eV": null, "below_conduction_band_eV": null}, {"charges": "-2/-3", "above_valence_band_eV": 3.71, "below_conduction_band_eV": 0.98, "kind": "hole localised at the defect"}], "formation_energy_with_fermi_level_at_valence_band_top_eV": {"+3": 3.23, "+2": 4.88, "-1": null, "-2": 12.13, "-3": 15.84}, "formation_energy_with_fermi_level_in_mid_gap_eV": 7.44, "growth_for_these_energies": {"favours_the_defect": "most", "chemical_potentials_from_elements_at_0_K_eV": {"Al": -2.23}, "in_equilibrium_with": ["the phases into which the crystal would decompose, in its place", "N₂ gas at 1000 K and 1 bar", "solid AlN from the Materials Project"]}, "opposite_growth": {"chemical_potentials_from_elements_at_0_K_eV": {"Al": -0.59}, "in_equilibrium_with": ["the phases into which the crystal would decompose, in its place", "elemental Si", "solid AlN from the Materials Project", "solid BeSiN₂ from the Materials Project", "solid Be₃N₂ from the Materials Project"], "adds_to_formation_energy_eV": 1.64}, "unpaired_electrons": {"-2": 1, "-3": 0}}, "structure": {"cell": {"a": 4.22, "c": 8.446}, "sites": [["Be", "2a", 0, 0, 0], ["Al", "4d", 0, 0.5, 0.25], ["Si", "2b", 0, 0, 0.5], ["N", "8i", 0.2435, 0.2435, 0.3831]], "relaxed_in": "r²SCAN", "starting_structure": "a calculated one from the Alexandria database"}, "ground_state": {"method": "r²SCAN", "program": "our DFT code", "energy_above_hull_meV_per_atom": 50, "magnetic_order": "none"}, "notes_on_the_results": {"notes": ["At the level (−2/−3) the hole is localised on a single N (one with 1 Al, 1 Be and 1 Si neighbours). Its energy is taken from the orbital that it empties, in the distorted cell with that orbital filled, since r²SCAN would spread it out, and moves with the valence-band top from r²SCAN to HSE06.", "At a charge of −3, its 4 nearest N (at first 1.87 Å away) move about 0.15 Å outwards. At a charge of +2, with one unpaired electron and 60% of the atoms' spin on one Si and three N, one N atom nearby moves 2.0 Å, into the empty site, and then has 3 N at 1.51 to 1.59 Å. At a charge of +3, one N atom nearby moves 2.0 Å, into the empty site, and then has 3 N at 1.51 to 1.59 Å. At a charge of −2 the defect has the localised hole. 72% of its orbital is on one N. The N's bond to Be, of 1.66 Å, lengthens by 0.07 Å, its bond to Si, of 1.67 Å, lengthens by 0.08 Å, and its bond to Al, of 1.79 Å, lengthens by 0.07 Å.", "These energies put the crystal 50 meV per atom above its competing phases of other formulas, so it is taken as level with them, which narrows the chemical potentials' range or fixes them.", "The following capture's numbers are only for information, and aren't settled, since it isn't known whether both of its states are stable. At a charge of +3 the defect can capture an electron from the conduction-band bottom, which frees 3.04 eV. The atoms then move, by 2.2 amu^½ Å in mass-weighted distance, and give 1.18 eV to phonons, so the emission peaks at 1.86 eV. Of that relaxation, 0.18 eV is the correction for the cell's size, mostly for the ions' polarisation beyond it. The motion and its forces are only those within the cell. By the forces that set off that motion, the phonons' mean energy is 61 meV, and so the Huang–Rhys factor is 19. That makes the band 0.63 eV wide at half its height in the cold, and 0.70 eV at 300 K. The two states' parabolas cross 0.73 eV up, which is the classical barrier to capture without light. Any error in HSE06's gap passes into these energies.", "These further numbers aren't settled. States at a charge of +1, 0 and −1 aren't counted, since this method can't put a further, loosely held hole on the same footing as the trapped first one. If they are counted, then by r²SCAN's own states, at +3, +2, +1, 0, −1, −2 and −3, without the trapped one, the metastable (+2/+1) lies 0.58 eV above the valence-band top, (+3/+1) lies 1.12 eV above the valence-band top, (+1/0) lies 1.28 eV above the valence-band top, (0/−1) lies 2.17 eV below the conduction-band bottom and (−1/−2) lies 1.63 eV below the conduction-band bottom. The formation energy in mid-gap is then 6.75 eV, under the conditions of growth that favour the defect most.", "With the Fermi level at the conduction-band bottom, Be on Al's site and a distant vacancy of Be together cost 2.5 eV less, so there this vacancy may turn into such a pair. By this method a hole also traps itself in the perfect crystal, by 0.34 eV, so no more than the rest of its depth binds it to the defect. Whether a charge more positive than −1 is stable isn't known, since that turns on an energy that this method can't give.", "These numbers aren't settled, and are only for information. The charges that came out stable are +3, +2, −2 and −3. With the Fermi level at the valence-band top, the formation energy came out at 11.88 eV or less at a charge of −1. A bound isn't a run's energy, but that of the next charge with a weakly bound carrier added. Counted from the valence-band top, the runs put the level (+3/+2) at 1.65 eV and the level (+2/−2) at 1.81 eV.", "N₂ is taken as no richer than at 1000 K and 1 bar, and all else is at 0 K. No growth is in equilibrium with so unstable a crystal. Its own atoms' chemical potentials are on average 0.05 eV higher than those that are used, and one element's may be many times that, which would shift the formation energies, but not the levels.", "The size correction reaches 2.8 eV, so the energy at a charge of −3 is less sure. At a charge of +2 and +3 it has in effect become N on Al's site beside a vacancy of N. No barrier to that change was calculated, so a plain vacancy may persist, with other levels. Only the nearest neighbours are listed, so longer bonds may be left out. HSE06 often makes so wide a gap too narrow, by a few tenths of an eV or, in the widest, by over 2 eV, so levels may lie further from one edge or both than is given, and one just inside the true gap may be missed. The edges' error also passes into the formation energies of charged states, and of those with a shallow or localised carrier."]}, "run_times": {"this_property": ["Our DFT code, r²SCAN single point (8 atoms, 128 k-points): 5 s on 4 vCPUs (Intel Xeon 6975P-C).", "Our DFT code, HSE06 single point with band energies (8 atoms, 75 k-points, bands at 1 k-point): 6 s on 16 vCPUs (Intel Xeon Platinum 8488C).", "Our DFT code, r²SCAN single point with band energies (8 atoms, 245 k-points, bands at 4 k-points): 7 s on 4 vCPUs (Intel Xeon Platinum 8259CL).", "Our DFT code, r²SCAN DFPT Γ-point phonons, permittivity and Born charges with their ground state (8 atoms, 128 k-points, further k-points of its own for the field's response): 20 s on 4 vCPUs (Intel Xeon Platinum 8124M).", "pydefect, finite-size charge corrections, 45 runs: 2 to 4 s each on 4 vCPUs, summing to 2.0 min.", "Its runs, timed or not, include those on the perfect crystal, and any on an element, but not those behind its hull of competing phases."]}}